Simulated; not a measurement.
{"formula": "CoAl", "space_group": "Pm-3m", "property": "an error bar on a formation energy", "method": {"name": "BEEF-vdW's ensemble, starting from the crystal as relaxed in r²SCAN", "program": "VASP 6.6.1", "settings": {"compare": "elements"}, "run_in": "BEEF-vdW", "as_run": ["Energies in BEEF-vdW, by VASP. Each spread is one standard deviation over its ensemble of functionals, with the structures and densities held.", "The crystal was relaxed again in BEEF-vdW, from its ground state's magnetic order, and its volume grew by 2.6% and it lost its moments."], "by_quantity": ["formation energy: BEEF-vdW, with its ensemble's spread"], "in_general": "The crystal, its elements and competing phases are relaxed in BEEF-vdW, a trained functional with an ensemble of variants (Wellendorff et al., 2012). Of our 124 nonmagnetic compounds, 65% had a measured enthalpy within one spread. BEEF-vdW's formation enthalpies were 0.18 eV per atom too shallow for insulators, 0.12 for carbides, nitrides and borides, and about right for intermetallics. The spread misses errors that all variants share, as in NiO. VASP gives the energies, their parts, forces and stresses, and ASE makes the ensemble's members from the parts. Our own scripts step the structures to their minima, take differences between phases, and work out the members' spread and shares."}, "notes": ["Energies in BEEF-vdW, by VASP. Each spread is one standard deviation over its ensemble of functionals, with the structures and densities held.", "It wasn't set against any competing phase.", "All the ensemble's functionals are GGAs, so its spread leaves out what a U or exact exchange would do to d or f electrons with moments. Our 124 test compounds had no moments."], "values": {"formation_energy_in_BEEF-vdW_in_eV_per_atom": -0.58, "spread_of_the_formation_energy_over_BEEF-vdW's_ensemble_in_eV_per_atom": 0.071}, "structure": {"cell": {"a": 2.834}, "sites": [["Co", "1a", 0, 0, 0], ["Al", "1b", 0.5, 0.5, 0.5]], "relaxed_in": "r²SCAN", "starting_structure": "a calculated one from the Open Quantum Materials Database"}, "notes_on_the_results": {"notes": ["The crystal was relaxed again in BEEF-vdW, from its ground state's magnetic order, and its volume grew by 2.6% and it lost its moments.", "Formation energy: −0.580 eV per atom, with a spread of 0.071, from ferromagnetic hcp Co (space group P6_3/mmc) and fcc Al (space group Fm-3m)."], "on_the_method": {"uncertainty_of_the_calculation": {"formation energy": "0.07 eV per atom"}}}, "run_times": {"this_calculation": ["VASP, BEEF-vdW single point (4 atoms, 175 k-points, spin-polarised, light settings): 28 s on 16 vCPUs (AMD EPYC).", "The learned potential PET-OMat, finite-difference Hessian to precondition DFT's relaxation, 4 runs (4 atoms): 8 to 10 s each on 4 vCPUs (AMD EPYC), summing to 37 s.", "VASP, BEEF-vdW relaxation, 4 runs (4 atoms): from 60 s (432 k-points, 5 steps) to 5.1 min (2,420 k-points, spin-polarised, 3 steps) on 16 vCPUs, summing to 12 min.", "VASP, BEEF-vdW single point with its error ensemble, 3 runs: from 16 s (1 atom, 19×19×19 k-mesh) to 63 s (2 atoms, 5,733 k-points, spin-polarised) on 16 vCPUs (AMD EPYC), summing to 2.1 min.", "Together these used 4.0 vCPU-hours."]}}